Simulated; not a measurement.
{"formula": "KLiCdO2", "space_group": "C2/m", "property": "spin–orbit splittings at the band edges", "method": {"name": "r²SCAN with spin–orbit coupling", "program": "dft", "known_error": "In our tests on 11 semiconductors with no atom heavier than tellurium, r²SCAN's split-off energies were typically 5% under the measured ones (in Carrier and Wei, arXiv:cond-mat/0403409), while its gaps are usually too narrow, and its spin splittings have had only one test against measurement (Sakano et al., arXiv:1205.3005)."}, "notes": ["The bands, and so the gap, were made self-consistent with spin–orbit coupling, with no atom moved.", "The crystal has an inversion, which with time reversal keeps every level twofold, so no band's spins are split.", "The remaining notes are on the crystal's structure and ground state.", "The gap of an oxide of Zn, Cd, In or tetravalent Sn in r²SCAN is often half the real one."], "caution": "The crystal's structure or ground state is in some doubt; see the notes after the results.", "structure": {"cell": {"a": 11.584, "b": 3.469, "c": 8.605, "beta": 122.26}, "sites": [["K", "4i", 0.1502, 0, 0.1401], ["Li", "4i", 0.3391, 0, 0.5565], ["Cd", "4i", 0.0585, 0, 0.6978], ["O", "4i", 0.1711, 0, 0.5615], ["O", "4i", 0.4731, 0, 0.1788]], "relaxed_in": "r²SCAN", "starting_structure": "a calculated one, made by putting other elements into a structure from the Materials Project or the Crystallography Open Database and relaxing it with the learned potential PET-OMat"}, "values": {"r²SCAN_gap_without_the_coupling_eV": 1.87, "r²SCAN_gap_with_the_coupling_eV": 1.87, "valence_top_at": "Γ", "conduction_bottom_at": "Γ", "valence_spin_splitting_meV": 0, "valence_spin_splitting_coefficient_α_eV_Å": 0, "conduction_spin_splitting_meV": 0, "conduction_spin_splitting_coefficient_α_eV_Å": 0}, "ground_state": {"method": "r²SCAN", "program": "dft", "energy_above_hull_meV_per_atom": 7, "magnetic_order": "none"}, "notes_on_the_results": {"notes": ["Without the coupling, neither edge is a threefold level that lies clear of the other bands, so no split-off energy is given.", "The remaining notes are on the crystal's structure and ground state.", "The crystal lies 7 meV per atom above another structure of this formula, one from Alexandria in space group C2/m too but with its atoms arranged differently."]}, "run_times": {"this_property": ["r²SCAN+SOC single point with band energies (10 atoms, 81 k-points, with a search for the band edges over many further k-points): 8 s on 16 vCPUs (Intel Xeon)."]}}